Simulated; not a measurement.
{"material": "amorphous Ta₂O₅", "defect": "I in place of O", "method": "These results are calculated by density functional theory, in the hybrid HSE06 unless a key names another functional. The film is modelled by 6 periodic cells, with no surface, which were chosen from 8 for a low energy and a wide gap. First the learned potential PET-MAD-S 1.6 quenched them from the melt at about 70 K/ps, with springs to keep hot anions from pairing. r²SCAN then aged each by keeping whichever of over 100 local disturbances lowered it, and r²SCAN+rVV10 relaxed it to zero stress. Plain r²SCAN then relaxed its atoms once more. Each site is a random O atom of a cell. The film only relaxes about the defect, and isn't melted or annealed with it, so an impurity that was there during growth may be bonded otherwise. Our plane-wave PAW DFT code relaxed each charge at fixed volume and spin, first in r²SCAN (500 eV) from distorted starts and from the neighbouring charges' structures, and then in HSE06 (450 eV) from the best of those, at Γ. Spin–orbit coupling and zero-point motion are left out. Charged cells have Kumagai and Oba's correction, and vertical levels that of Gake et al., both in our own code, with the film's dielectric constants from perturbation theory in r²SCAN, at Γ in one to three of its cells.", "known_error": "In our tests, mostly on vacancies, H and main-group guests in oxides and nitrides, a site's thermodynamic level in HSE06 moved by 0.05 eV in VASP at the same structures (root mean square), by 0.2 in a cell four times as large, and by 0.2 with 60% more starts, which moved a mean of six sites by 0.1. Most hardly moved, and a few by 1 eV or more. Those starts moved HSE06's vertical levels by 0.4 eV, and formation energies in both HSE06 and r²SCAN by 0.2, apart from two sites in Si₃N₄. Where we compared them, HSE06's gaps of such cells lay from about 1.5 eV under measured ones (SiO₂ and AlN) to about 1 over (Nb₂O₅), so whether a level near an edge is in a real film's gap isn't settled.", "check_against_measurements": "In HSE06, eleven vertical levels in amorphous oxides were 0.9 eV from measured absorption, photoemission and detrapping energies (root mean square), which misses our bar of 0.6, though an absorption also has the attraction that these leave out. The error in a change was 1.2 eV, against 2.1 for predicting none. HSE06's thermodynamic levels in two silicate glasses failed against redox potentials in melts: under 80% of pairs were in order, and changes were worse than predicting none. A melt compensates each charge and these cells don't, and the errors follow the defect's charge, by about 1 eV for each unit.", "definitions": "A level is the Fermi level at which two relaxed charges are equal in energy, whatever barrier lies between them. A vertical level keeps the atoms of its first charge, and has no attraction between electron and hole. Each method's edges are its own highest filled and lowest empty levels of the same cell with nothing added. They can be tail states, and they and the film's own traps can lie on the miscoordinated atoms that a fast quench leaves. U is the level at which a charge gains an electron less that at which it loses one. It is given only at sites where every carrier is on or beside the defect, so its mean needn't be the difference of the mean levels. A carrier counts as spread if under about half of it lies in a sphere of 15 atoms' volume. So small a cell can't hold a shallow, hydrogen-like state. A state with no unpaired electron is spin-restricted. Each method has its own state of each charge, which is the lowest that it found, except that one with a spread carrier has to be 0.7 eV lower to count, and one with a carrier trapped elsewhere 0.5 eV. Charges that weren't tried can be lower, as the film itself can trap further carriers. A bond is any contact within 0.45 Å of the covalent radii's sum that no third atom bridges at over 80°. Formation energies have the Fermi level at the method's own valence edge, and exchange atoms with solid I₂ and O₂ molecules. They leave out what the glass itself gained, where undoing the defect shows a gain. An atom's spin or share is that in its Voronoi cell.", "charges_tried": ["+1", "0", "−1"], "site": "1 of 6", "place_angstrom": [6.86, 10.73, 1.04], "bonds_of_the_O_that_was_there_in_r2scan": "Ta at 1.81, Ta at 2.04 Å", "the_host_cells_atoms_by_number_of_bonds_in_r2scan": {"O": {"2": 53, "3": 22}, "Ta": {"5": 9, "6": 20, "7": 1}}, "structure_before_relaxing_made_from_the_r2scan_host": {"lattice_angstrom": [[11.413, -0.349, -0.217], [-0.349, 11.32, 0.13], [-0.217, 0.13, 11.125]], "positions_angstrom": {"O1": [8.39, 8.03, 9.64], "O2": [5.21, 3.06, 1.51], "O3": [7.69, 10.3, 8.72], "O4": [4.25, 1.83, 8.13], "O5": [6.27, 1.08, 4.28], "O6": [5.85, 6.81, 9.1], "O7": [4.13, 5.44, 6.31], "O8": [10.69, 1.02, 4.06], "O9": [8.63, 0.53, 6.04], "O10": [5.92, 9.08, 10.5], "O11": [3.2, 9.25, 10.87], "O12": [-0.06, 3.34, 7.17], "O13": [9.57, 10.36, 0.02], "O14": [0.57, 10.47, 2.25], "O15": [1.5, 1.7, 1.94], "O16": [8.65, 8.27, 1.44], "O17": [6.28, 3.87, 9.94], "O18": [6.14, 5.51, 0.68], "O19": [3.11, 7.39, 8.04], "O20": [9.28, 5.94, 2.8], "O21": [1.87, -0.03, 10.65], "O22": [9.98, 3.54, 9.46], "O23": [7.25, 4.32, 3.04], "O24": [9.88, 3.52, 2.8], "O25": [8.43, 2.85, 4.96], "O26": [3.79, 1.83, 3.54], "O27": [4.26, 0.06, 5.82], "O28": [0.79, 9.4, 8.11], "O29": [2.76, 4.32, 2.14], "O30": [4.85, 0.27, 10.2], "O31": [7.99, 2.65, 7.74], "O32": [5.07, 8.6, 1.82], "O33": [8.62, 4.3, 0.26], "O34": [10.56, 4.83, 5.13], "O35": [10.38, 7.06, 7.51], "O36": [-0.1, 9.56, 10.89], "O37": [4.64, -0.11, 1.82], "O38": [7.36, 7.9, 7.12], "O39": [9.51, 7.58, 5.26], "O40": [2.03, 5.76, 4.74], "O41": [10.84, 8.05, 3.03], "O42": [1.51, 5.67, 7.2], "O43": [3.31, 2.27, -0.01], "O44": [3.38, 6.04, 10.67], "O45": [-0.06, 10.22, 5.11], "O46": [5.37, 9.81, 4.08], "O47": [7.79, 2.05, 1.37], "O48": [1.08, 4.5, 9.56], "O49": [0.58, 5.94, 2.25], "O50": [5.66, 3.14, 6.14], "O51": [4.26, 6.37, 3.05], "O52": [8.23, 5.36, 8.29], "O53": [10.3, 0.76, 1.53], "O54": [6.51, 0.71, 7.27], "O55": [1.75, 1.97, 8.68], "O56": [1.31, 8.18, 5.63], "O57": [0.87, 3.44, 4.14], "O58": [4.16, 7.89, 5.22], "O59": [0.0, 1.75, 10.65], "O60": [-0.08, 3.71, 1.16], "O61": [7.08, 7.5, 3.71], "O62": [2.76, 10.75, 8.67], "O63": [1.24, 7.51, 9.92], "O64": [10.34, 6.47, 0.13], "O65": [8.16, 1.45, 9.95], "O66": [2.15, 7.98, 2.87], "O67": [8.76, 9.84, 3.85], "O68": [7.89, 5.47, 5.55], "O69": [9.85, 9.88, 6.76], "O70": [5.2, 9.53, 7.87], "O71": [10.32, 0.97, 8.2], "O72": [2.59, 10.44, 4.03], "O73": [3.85, 4.58, 8.75], "O74": [2.52, 3.27, 6.22], "Ta75": [1.1, 9.34, 3.69], "Ta76": [3.37, 2.61, 1.91], "Ta77": [4.61, 0.02, 3.74], "Ta78": [1.64, 9.44, 9.86], "Ta79": [-0.04, 2.52, 2.77], "Ta80": [3.16, 1.22, 9.7], "Ta81": [8.88, 4.51, 4.22], "Ta82": [5.29, 7.96, 3.55], "Ta83": [5.01, 10.03, 0.52], "Ta84": [5.13, 5.49, 10.12], "Ta85": [-0.27, 8.85, 6.7], "Ta86": [9.63, 10.88, 5.09], "Ta87": [9.72, 8.22, -0.1], "Ta88": [4.08, 3.7, 7.03], "Ta89": [6.92, 3.82, 1.33], "Ta90": [2.92, 6.97, 6.23], "Ta91": [0.11, 2.85, 9.08], "Ta92": [0.8, 4.33, 5.88], "Ta93": [10.36, 4.92, 1.32], "Ta94": [4.39, 11.24, 7.65], "Ta95": [8.16, 3.8, 9.28], "Ta96": [2.38, 6.06, 2.94], "Ta97": [8.63, 6.63, 6.84], "Ta98": [8.56, 0.57, 0.56], "Ta99": [8.53, 0.69, 8.09], "Ta100": [6.61, 8.67, 8.83], "Ta101": [0.32, 0.05, 0.55], "Ta102": [9.0, 7.9, 3.32], "Ta103": [2.12, 6.02, 9.21], "Ta104": [7.01, 1.89, 5.72], "I105": [6.86, 10.73, 1.04]}}, "gap_in_hse06_ev": 4.85, "gap_in_r2scan_ev": 3.75, "levels": [{"charges": "+1/0", "above_valence_edge_in_hse06_ev": 4.25, "below_conduction_edge_in_hse06_ev": 0.6, "above_valence_edge_in_r2scan_ev": 3.49, "notes_on_hse06": ["Here the spin changes on the atoms beside the I, and hardly on the I itself."]}, {"charges": "0/−1", "above_valence_edge_in_hse06_ev": 4.27, "below_conduction_edge_in_hse06_ev": 0.58, "above_valence_edge_in_r2scan_ev": 3.44, "notes_on_hse06": ["Here the spin changes on the atoms beside the I, and hardly on the I itself."]}], "vertical_levels": [{"from_charge": "0", "to_charge": "+1", "above_valence_edge_in_hse06_ev": 3.46, "below_conduction_edge_in_hse06_ev": 1.4}, {"from_charge": "−1", "to_charge": "0", "above_valence_edge_in_hse06_ev": 3.3, "below_conduction_edge_in_hse06_ev": 1.56}], "u_by_charge_in_hse06_ev": {"0": 0.02}, "states_in_hse06": [{"charge": "+1", "unpaired_electrons": 0, "lowest_of_the_charges_tried_at_fermi_levels": "below 4.25 eV", "formation_energy_in_r2scan_ev": 1.47, "correction_included_in_hse06_ev": 0.29, "bonds_of_the_added_I": "Ta at 2.83, Ta at 2.87 Å", "unpaired_electrons_tried_in_either_method": [0], "starts": {"HSE06": 1, "r²SCAN": 9}, "largest_force_ev_per_angstrom": 0.018, "relaxed_positions_of_atoms_that_moved_over_0.15_angstrom": {"O1": [8.29, 7.99, 9.8], "O2": [5.26, 2.88, 1.65], "O3": [7.87, 10.11, 8.45], "O6": [5.64, 7.08, 9.27], "O7": [4.22, 5.53, 6.44], "O8": [10.83, 0.94, 4.02], "O9": [8.57, 0.45, 5.88], "O10": [6.07, 9.53, 10.56], "O13": [9.62, 10.11, 0.31], "O16": [8.46, 8.03, 1.48], "O17": [5.88, 4.31, 8.64], "O18": [6.13, 5.07, 0.29], "O21": [1.73, 0.03, 10.57], "O22": [9.65, 3.35, 9.51], "O23": [7.36, 4.28, 2.93], "O24": [10.13, 3.49, 3.01], "O29": [2.95, 4.34, 2.16], "O30": [4.74, 0.33, 10.36], "O31": [8.02, 2.55, 7.52], "O32": [5.29, 8.63, 1.81], "O33": [8.91, 3.9, 0.85], "O37": [4.57, -0.25, 1.87], "O40": [2.19, 5.75, 4.75], "O41": [10.79, 8.08, 2.8], "O44": [3.23, 6.12, 10.62], "O45": [-0.09, 10.12, 4.99], "O47": [7.47, 2.91, -0.62], "O48": [0.73, 4.62, 9.49], "O49": [0.77, 5.74, 2.28], "O51": [4.4, 6.43, 2.95], "O52": [8.41, 5.46, 8.32], "O53": [10.47, 0.9, 1.41], "O55": [1.67, 2.1, 8.81], "O57": [1.1, 3.38, 4.19], "O59": [-0.35, 1.75, 10.55], "O60": [-0.21, 3.59, 1.09], "O65": [8.53, 1.02, 9.84], "O71": [10.37, 1.0, 7.91], "O73": [3.47, 4.63, 8.79], "O74": [2.61, 3.38, 6.35], "Ta79": [0.08, 2.48, 2.88], "Ta83": [4.79, 9.95, 0.49], "Ta84": [4.89, 5.56, 9.9], "Ta87": [9.63, 8.18, 0.03], "Ta88": [4.19, 3.79, 7.13], "Ta89": [6.9, 3.62, 1.28], "Ta91": [0.0, 2.87, 8.9], "Ta93": [10.48, 4.99, 1.48], "Ta95": [7.77, 3.8, 8.84], "Ta96": [2.56, 6.06, 2.96], "Ta98": [9.55, 2.13, 0.03], "Ta99": [8.59, 0.56, 8.04], "Ta103": [1.92, 6.02, 9.15], "I105": [7.29, 12.2, 1.83]}}, {"charge": "0", "unpaired_electrons": 1, "carriers": "on or beside the defect", "lowest_of_the_charges_tried_at_fermi_levels": "above 4.25 eV and below 4.27 eV", "formation_energy_in_r2scan_ev": 4.96, "bonds_of_the_added_I": "Ta at 2.81, Ta at 2.88 Å", "atoms_with_most_spin": [{"atom": "Ta98", "spin": 0.53, "from_the_added_atom_angstrom": 2.8, "bonds": "O at 2.03, O at 2.06, O at 2.11, O at 2.14, O at 2.16, O at 2.17, O at 2.30, I at 2.81 Å"}], "unpaired_electrons_tried_in_either_method": [1], "starts": {"HSE06": 1, "r²SCAN": 14}, "largest_force_ev_per_angstrom": 0.014, "relaxed_positions_of_atoms_that_moved_over_0.15_angstrom": {"O1": [8.25, 7.93, 9.77], "O2": [5.29, 2.87, 1.6], "O3": [7.86, 10.08, 8.43], "O6": [5.62, 7.07, 9.26], "O7": [4.22, 5.53, 6.45], "O9": [8.55, 0.44, 5.86], "O10": [6.06, 9.53, 10.55], "O13": [9.57, 10.1, 0.21], "O14": [0.68, 10.5, 2.13], "O15": [1.62, 1.83, 1.99], "O16": [8.46, 8.05, 1.47], "O17": [5.9, 4.29, 8.67], "O18": [6.16, 5.07, 0.29], "O21": [1.71, 0.01, 10.55], "O22": [9.66, 3.36, 9.49], "O23": [7.37, 4.26, 2.94], "O24": [10.14, 3.56, 3.01], "O29": [3.01, 4.36, 2.19], "O30": [4.73, 0.34, 10.36], "O31": [8.01, 2.55, 7.5], "O32": [5.31, 8.66, 1.81], "O33": [8.91, 4.01, 0.8], "O37": [4.56, -0.23, 1.88], "O41": [10.8, 8.09, 2.82], "O44": [3.25, 6.1, 10.62], "O45": [-0.08, 10.14, 4.97], "O47": [7.49, 2.88, -0.6], "O48": [0.74, 4.62, 9.49], "O49": [0.81, 5.75, 2.22], "O51": [4.4, 6.46, 2.94], "O52": [8.4, 5.45, 8.28], "O53": [10.56, 0.8, 1.46], "O55": [1.65, 2.09, 8.81], "O57": [1.07, 3.38, 4.21], "O59": [-0.35, 1.73, 10.55], "O60": [-0.21, 3.59, 1.09], "O65": [8.5, 1.0, 9.81], "O71": [10.36, 1.0, 7.9], "O73": [3.48, 4.62, 8.79], "O74": [2.61, 3.39, 6.35], "Ta83": [4.79, 9.97, 0.49], "Ta84": [4.91, 5.54, 9.9], "Ta87": [9.6, 8.16, -0.02], "Ta88": [4.2, 3.79, 7.13], "Ta89": [6.94, 3.61, 1.27], "Ta91": [-0.02, 2.87, 8.9], "Ta93": [10.47, 5.0, 1.48], "Ta95": [7.81, 3.78, 8.85], "Ta96": [2.55, 6.09, 2.96], "Ta98": [9.55, 2.11, 0.06], "Ta99": [8.57, 0.55, 8.05], "Ta101": [0.18, -0.05, 0.48], "Ta103": [1.94, 6.0, 9.15], "I105": [7.32, 12.18, 1.85]}}, {"charge": "−1", "unpaired_electrons": 0, "carriers": "on or beside the defect", "lowest_of_the_charges_tried_at_fermi_levels": "above 4.27 eV", "formation_energy_in_r2scan_ev": 8.4, "correction_included_in_hse06_ev": -0.21, "bonds_of_the_added_I": "Ta at 2.87, Ta at 2.88, Ta at 3.15 Å", "other_minima": [{"uncorrected_energy_over_this_in_hse06_ev": 0.3, "unpaired_electrons": 2, "carriers": "some trapped elsewhere in the film"}], "unpaired_electrons_tried_in_either_method": [0, 2], "starts": {"HSE06": 2, "r²SCAN": 24}, "largest_force_ev_per_angstrom": 0.018, "relaxed_positions_of_atoms_that_moved_over_0.15_angstrom": {"O1": [8.32, 7.98, 9.8], "O2": [5.28, 2.74, 1.74], "O3": [7.87, 10.08, 8.46], "O6": [5.72, 7.03, 9.4], "O7": [4.23, 5.51, 6.42], "O9": [8.57, 0.43, 5.86], "O10": [6.08, 9.52, 10.58], "O13": [9.64, 10.16, 0.28], "O16": [8.48, 8.1, 1.49], "O17": [5.92, 4.3, 8.61], "O18": [6.11, 4.8, 0.28], "O22": [9.66, 3.32, 9.48], "O23": [7.47, 4.1, 2.93], "O24": [10.14, 3.58, 2.95], "O26": [3.65, 1.7, 3.66], "O29": [3.02, 4.28, 2.27], "O30": [4.77, 0.35, 10.31], "O31": [8.03, 2.53, 7.51], "O32": [5.29, 8.68, 1.82], "O33": [8.88, 4.23, 0.56], "O37": [4.45, -0.21, 1.89], "O38": [7.26, 7.8, 7.23], "O41": [10.79, 8.08, 2.87], "O47": [7.46, 2.8, -0.67], "O48": [0.76, 4.61, 9.51], "O49": [0.81, 5.67, 2.14], "O51": [4.35, 6.47, 2.9], "O52": [8.42, 5.45, 8.27], "O53": [10.43, 0.9, 1.45], "O55": [1.69, 2.1, 8.78], "O57": [1.05, 3.35, 4.21], "O59": [-0.24, 1.69, 10.53], "O60": [-0.32, 3.57, 1.05], "O64": [10.46, 6.54, 0.29], "O65": [8.57, 1.01, 9.8], "O70": [5.17, 9.57, 8.02], "O71": [10.4, 1.0, 7.87], "O72": [2.57, 10.27, 4.17], "O73": [3.5, 4.6, 8.79], "O74": [2.63, 3.37, 6.35], "Ta77": [4.49, -0.04, 3.83], "Ta83": [4.83, 10.05, 0.53], "Ta84": [4.95, 5.47, 9.95], "Ta88": [4.22, 3.78, 7.13], "Ta89": [7.06, 3.33, 1.29], "Ta91": [-0.01, 2.85, 8.95], "Ta93": [10.41, 5.02, 1.43], "Ta95": [7.82, 3.77, 8.84], "Ta98": [9.37, 2.2, 0.1], "Ta99": [8.62, 0.53, 8.05], "Ta103": [1.97, 6.0, 9.18], "I105": [7.17, 11.83, 1.66]}}]}